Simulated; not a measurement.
{"formula": "TaMoRh6", "space_group": "P4/mmm", "property": "optical response and colour of a metal", "method": {"name": "r²SCAN", "program": "dft", "known_error": "In our tests on 21 metals, its reflectance near 633 nm missed the measured one by 4 percentage points in the median, but by 19 to 28 in copper, TiN and AuAl₂, and in an earlier test by 38 in VN."}, "notes": ["The spectrum is that of independent particles, without local fields or spin–orbit coupling. The free electrons' damping isn't calculated, but taken as 0.1 eV. The transitions between bands are smeared by 0.1 eV, and their lifetimes, which would smooth peaks and dips, are left out.", "A reflectance is a flat surface's at normal incidence, and the colour is that of its mirror reflection in daylight. They and ε are means over polarisations. The film is free-standing and has that mean ε, and the sunlight is AM1.5G. The sphere is far smaller than the wavelength, and a value for a range is a mean over photon energy.", "The lowest plasmon is taken as the first energy at which ε₁ rises through zero with an ε₂ under 2, or under 5 if that zero is sharp. The strongest peak of energy loss can lie far higher. Over 8 eV ε₁ often grazes zero, so the plasmon can be many eV wide, and another zero could have counted. Its energy hasn't been tested against measurement."], "values": {"unscreened_plasma_energy_of_free_electrons_eV": 5.35, "polarisation_of_plasmon_and_onset": "none, as they are those of the mean ε", "lowest_plasmon_eV": 9.81, "interband_onset_eV": null, "reflectance_percent": {"450 nm": 66, "550 nm": 69, "633 nm": 66, "650 nm": 66}, "permittivity_at_633_nm": {"ε1": 4.4, "ε2": 49}, "interband_ε2": {"0.5 eV": 23, "0.75 eV": 43, "1 eV": 66, "1.25 eV": 61, "1.5 eV": 57, "2 eV": 49, "3 eV": 31, "5 eV": 9.0}, "colour_CIELAB": {"L*": 86, "a*": -2, "b*": 1, "C*": 3}, "sunlight_absorbed_by_an_opaque_piece_percent": 32, "daylight_through_a_10_nm_film_percent": 7, "width_of_hyperbolic_range_eV": 0.0, "absorption_of_a_small_sphere_in_water_um2_per_um3": {"400 to 700 nm": 6.6, "700 to 1350 nm": 2.3}, "mean_interband_ε2_from_800_to_2500_nm": 53}, "structure": {"cell": {"a": 5.442, "c": 3.845}, "sites": [["Ta", "1a", 0, 0, 0], ["Mo", "1c", 0.5, 0.5, 0], ["Rh", "2f", 0, 0.5, 0], ["Rh", "4k", 0.2536, 0.2536, 0.5]], "relaxed_in": "r²SCAN", "starting_structure": "a calculated one from the Alexandria database"}, "ground_state": {"method": "r²SCAN", "program": "dft", "energy_above_hull_meV_per_atom": 28, "magnetic_order": "none"}, "notes_on_the_results": {"notes": ["The free electrons' plasma energy is 5.35 eV (5.4 across c and 5.3 along c). The mean ε₁ first rises through zero at 0.62 eV, but with an ε₂ of 40 that is too damped to count as a plasmon. The lowest zero that is sharp, or has little loss, is the plasmon at 9.81 eV.", "Up to 8 eV, the mean ε₂ of the transitions between bands has a local peak of 66 at 1.0 eV. It is already over 1 at 0.3 eV, the lowest energy that is looked at, so no onset is given. A clear window, in which it stays under 1 just above the plasmon, is looked for only where the plasmon lies under 5 eV.", "The absorption of a small sphere of it in water has no strong, clear peak between 0.5 and 5 eV, but rises to 37 μm² per μm³ by 5 eV. The sphere's plasmon needs ε₁ near −3.5 and a small ε₂.", "From 2.10 eV to 2.16 eV, ε₁ is negative for one polarisation and positive for another. But to count as hyperbolic it has to be larger in size than ε₂ in both, and no such range is 0.05 eV wide. Within that stretch it comes nearest at 2.13 eV, where ε is −1.1 + 49i across c and 1.5 + 54i along c."]}, "run_times": {"this_property": ["r²SCAN single point with independent-particle optics (8 atoms, 504 k-points, 252-point k-mesh for the optics, 143 bands, k·p interpolation between the k-points): 2.0 min on 4 vCPUs (Intel Xeon)."]}}